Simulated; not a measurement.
{"formula": "CePt2In7", "space_group": "I4/mmm", "property": "magnetic ground state among collinear orders", "method": {"name": "r²SCAN", "program": "dft", "known_error": "On compounds of Ce, Yb and the actinides in our tests, it told rightly whether a magnet has a net moment or is an antiferromagnet in 29 of 41, and gave moments to 30 of 43 that have no magnetic order."}, "notes": ["The moments are spins alone, and a site's is that within a sphere whose radius is about 0.4 of its atom's shortest bond.", "The values with spin–orbit coupling rest on a further run, with no atom moved and the spins started along c. All the others leave it out.", "r²SCAN leaves the 4f electron of trivalent Ce at the Fermi level, which can make an insulator a metal. A partly filled 4f shell has several states in r²SCAN, and a calculation can end in one that is up to 0.1 eV per atom above the lowest.", "r²SCAN can give a metal moments that are too large, or that the real one lacks, and can choose the wrong order.", "The moment on Ce is the spin alone, without the orbital moment, which opposes the spin and is usually larger."], "caution": "Some of these results are doubtful; see the notes after them.", "values": {"magnetic_order": "antiferromagnetic", "kind_of_order_is_decided_in_this_method": true, "net_moment_μB_per_formula_unit": 0.0, "site_moments_μB": {"Ce": [0.97, -0.97]}, "with_spin_orbit": {"sizes_of_spin_moments_μB": {"Ce": 0.93}}, "without_it_on_the_same_k_points": {"sizes_of_spin_moments_μB": {"Ce": 0.98}}, "list_of_orders_from_another_structure_or_filling": [{"order": "the ground state's order (spins opposed in half of the Ce–Ce pairs at 4.63 Å and half at 11.35 Å)", "energy_meV_per_magnetic_atom": -113}, {"order": "spins opposed in all of the Ce–Ce pairs at 4.63 Å and half at 11.35 Å", "energy_meV_per_magnetic_atom": -50}, {"order": "parallel spins", "energy_meV_per_magnetic_atom": 0}, {"order": "spins opposed in none of the Ce–Ce pairs at 4.63 Å and all at 11.35 Å", "energy_meV_per_magnetic_atom": 0.2}]}, "structure": {"cell": {"a": 4.644, "c": 21.682}, "sites": [["Ce", "2a", 0, 0, 0], ["Pt", "4e", 0, 0, 0.1741], ["In", "2b", 0, 0, 0.5], ["In", "4d", 0, 0.5, 0.25], ["In", "8g", 0, 0.5, 0.1075]], "relaxed_in": "r²SCAN", "starting_structure": "a calculated one from the Materials Project"}, "measured": ["The measured magnetic order is antiferromagnetic, with k = (1/2, 1/2, 1/2), at 2 K, by neutron diffraction, on a single crystal (Raba et al., arXiv:1703.10319, 2017).", "The measured ordered moment of its Ce atoms is 0.45 μB, at 2 K, by neutron diffraction, on a single crystal (Raba et al., arXiv:1703.10319, 2017). In Ce the orbital moment opposes the spin and is often the larger, so the measured moment can't be compared with a calculated spin, and any nearness of the two is chance.", "A real order can be non-collinear, or repeat over a longer distance than any of the few arrangements that are calculated.", "An ordered moment that is measured by neutrons includes the orbital part, and in an antiferromagnet is lowered by zero-point fluctuations of the spins, while a calculated one is the spin within a sphere."], "ground_state": {"method": "r²SCAN", "program": "dft", "energy_above_hull_meV_per_atom": 0}, "notes_on_the_results": {"notes": ["By their coarse meshes of k-points, the list's energies can be several meV off.", "Learned potentials relaxed some other structures of this formula and put them higher, and DFT didn't calculate them, so one may still be lower.", "Spins are opposed in half of the Ce–Ce pairs at 4.64 Å and in all at 6.57 Å. The spins form alternating (101) layers, 4.5 Å apart.", "This is the lowest state found from five collinear starts. The list's distances and energies, per Ce, are from rougher runs with fewer k-points, on the structure to which parallel spins first relaxed. With the two compared states relaxed and with the full k-points, this state lies 5.1 meV per Ce below parallel spins. The list leaves out the state without moments, which lies at +218.", "Parallel spins gain 112 meV per Ce by a distortion that changes the crystal's symmetry, to which an opposed order led, and the comparison allows for that. Much of that gain may come from another filling of the f orbitals, and not from the atoms' moves.", "The list is from before parallel spins gained 112 meV per Ce, so its differences hold much of that gain, and aren't couplings of the spins."]}}